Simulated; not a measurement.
{"property": "binding energies and charge levels of a defect pair", "host": "silicon", "formula": "Si", "space_group": "Fd-3m", "defect": "N on a site of Si next to a vacancy of Si", "symbol": "N_Si–v_Si", "method": "The defects' values and the gaps are calculated by DFT, and not measured. The main ones are the hybrid HSE06's, with r²SCAN's beside them where those were obtained. The program is the DFT code, a plane-wave PAW code, at 420 eV, with one mean-value k-point in each supercell. In every functional the cell is held at r²SCAN's lattice, and the host's sites and the distances between them are r²SCAN's. At each charge r²SCAN relaxed many starts in the small cell (sites, bonds made or broken, spins and random moves), and the best of those in the main cell. HSE06 then relaxed the best few at the charges that might be stable, with further starts where a carrier might settle on one atom. In the main cell the lowest states' energies add r²SCAN's change from that k-point to a 2×2×2 mesh. Charged cells have Kumagai and Oba's correction (Phys. Rev. B 89, 195205), by our own code, with the static permittivity. Band edges are the perfect crystal's in the same functional, a hybrid's from a coarse mesh plus r²SCAN's change to a fine one, and they aren't shifted to the measured gap. As a check of the size, r²SCAN's lowest structures were relaxed again in the large cell. There is no spin–orbit coupling, dispersion term or vibrational energy. Each run's spin is collinear and fixed. Open shells with no net spin were tried only on dangling bonds in a covalent crystal, or where some moments had turned over by themselves. Holes on separate anions were mostly tried only with parallel spins, so their net spin is undecided.", "known_error": "Against 60 measured levels of pairs, most of them in Si and none a deep one in an oxide, this method's HSE06 missed by 0.09 eV on average and by at most 0.42, so close levels or spins may be in the wrong order, and 14 of the 60 came out metastable or at or beyond a band's edge. Against 18 measured binding energies HSE06 missed by 0.21 eV on average and by at most 0.74, nearly always binding too strongly. Other functionals' values weren't checked against measurements. Levels in wide-gap oxides and nitrides are probably less sure, since they move with the share of exact exchange. The large cell moved about 95% of r²SCAN's levels and bindings by 0.09 eV or less, though it tends to move a layered host's further. Searching 61 defects again, with three times the random moves, found a lower state in HSE06 for 5 of them, by 0.2 to 0.5 eV, and at 7 of 183 stable charges.", "definitions": "The two parts are nearest neighbours of their kinds of site, and an interstitial lies beside its partner or on an atom beside it. A binding energy is the separate parts' energy less the pair's, so it's positive where they attract. At a fixed charge the parts share it in the cheapest way that their counted states allow, which may leave a hole (h⁺) or an electron (e⁻) to the crystal. At a given Fermi level each has its own stable charge, and electrons come and go at that level. A neutral defect is the lowest of its neutral state and its charged ones with their carriers given to the crystal, at the band's edge or self-trapped. Each charge has the lowest sites, shape and spin that were found for it, so a level may join states on unlike sites. Levels are thermodynamic. Stable charges, structures and unlabelled values are HSE06's. A level at or just beyond an edge is of a localised state, and may lie inside the real gap, above all where HSE06's is too narrow. Another functional's values are for the same charges, from its own valence band, and may lie outside its own gap. They're left out where no such state was obtained in it, or its lowest isn't counted. A state isn't counted if a carrier has over 30% of its weight spread on the far half of the atoms, so shallow, hydrogen-like levels are missing, and such a donor or acceptor shows as charged across the gap. Nor is one in which the host breaks down at an extreme charge, by joining its anions with more holes than the parts bring or by further atoms leaving their sites, though most that have a milder charge's shape do count, as do most pairs with v_O at +2. Such states weren't searched in full. A state's energy is its cell's less the perfect cell's, with its electrons exchanged at the valence band's top and no reservoir for its atoms. Its nearest atoms are in Å from its middle. An atom's moment is the spin in its share of the cell, which can be a neighbour's dangling bond's. A small v is a vacancy.", "notes_with_values_in_HSE06_unless_they_name_another_method": ["Some of these results are doubtful; see the notes after them."], "band_gap_eV": {"HSE06": 1.14, "r2SCAN": 0.77}, "binding_energies": {"at_fixed_charge": [{"reaction": "N_Si(+1) + v_Si(0) → N_Si–v_Si(+1)", "binding_eV": {"HSE06": 2.15, "r2SCAN": 2.19, "r2SCAN_in_the_large_cell": 2.22}}, {"reaction": "N_Si(0) + v_Si(0) → N_Si–v_Si(0)", "binding_eV": {"HSE06": 2.42, "r2SCAN": 2.3, "r2SCAN_in_the_large_cell": 2.31}}, {"reaction": "N_Si(0) + v_Si(-1) → N_Si–v_Si(-1)", "binding_eV": {"HSE06": 2.35, "r2SCAN": 2.22, "r2SCAN_in_the_large_cell": 2.22}}], "by_fermi_level_in_HSE06": [{"fermi_level": "the valence band's top", "reaction": "N_Si(+1) + v_Si(+2) + 2 e⁻ → N_Si–v_Si(+1)", "binding_eV": {"HSE06": 1.91}}, {"fermi_level": "mid-gap", "reaction": "N_Si(0) + v_Si(0) → N_Si–v_Si(0)", "binding_eV": {"HSE06": 2.42}}, {"fermi_level": "the conduction band's bottom", "reaction": "N_Si(-1) + v_Si(-2) → N_Si–v_Si(-1) + 2 e⁻", "binding_eV": {"HSE06": 1.98}}], "between_neutral_defects_in_HSE06": {"binding_eV": {"HSE06": 2.42}, "with_their_carriers_in_the_crystal": []}, "further_apart_in_r2SCAN": {"charge": 1, "about": "Some pairings beyond nearest neighbours, on the nearest pair's kinds of site, each relaxed once at its spin, with no search. A negative energy means that it's bound more strongly.", "pairings": [{"sites_apart_Å": 3.85, "energy_above_the_nearest_pair_eV": {"r2SCAN": 1.76}}, {"sites_apart_Å": 4.52, "energy_above_the_nearest_pair_eV": {"r2SCAN": 1.77}}, {"sites_apart_Å": 5.45, "energy_above_the_nearest_pair_eV": {"r2SCAN": 2.09}}]}}, "stable_charges_in_HSE06": [1, 0, -1], "charge_transition_levels": [{"transition": "(+1/0)", "above_valence_band_eV": {"HSE06": 0.19, "r2SCAN": 0.06, "r2SCAN_in_the_large_cell": 0.08}, "below_conduction_band_in_HSE06_eV": 0.95}, {"transition": "(0/-1)", "above_valence_band_eV": {"HSE06": 0.79, "r2SCAN": 0.54, "r2SCAN_in_the_large_cell": 0.57}, "below_conduction_band_in_HSE06_eV": 0.36}], "parts_alone": {"N_Si": {"stable_charges_in_HSE06": [1, 0, -1], "charge_transition_levels": [{"transition": "(+1/0)", "above_valence_band_eV": {"HSE06": 0.47, "r2SCAN": 0.17, "r2SCAN_in_the_large_cell": 0.17}, "below_conduction_band_in_HSE06_eV": 0.68}, {"transition": "(0/-1)", "above_valence_band_eV": {"HSE06": 0.93, "r2SCAN": 0.68, "r2SCAN_in_the_large_cell": 0.67}, "below_conduction_band_in_HSE06_eV": 0.22}]}, "v_Si": {"stable_charges_in_HSE06": [2, 1, 0, -1, -2], "charge_transition_levels": [{"transition": "(+2/+1)", "above_valence_band_eV": {"HSE06": 0.09, "r2SCAN": -0.12, "r2SCAN_in_the_large_cell": -0.12}, "below_conduction_band_in_HSE06_eV": 1.05}, {"transition": "(+1/0)", "above_valence_band_eV": {"HSE06": 0.15, "r2SCAN": 0.06, "r2SCAN_in_the_large_cell": 0.08}, "below_conduction_band_in_HSE06_eV": 1.0}, {"transition": "(0/-1)", "above_valence_band_eV": {"HSE06": 0.71, "r2SCAN": 0.46, "r2SCAN_in_the_large_cell": 0.48}, "below_conduction_band_in_HSE06_eV": 0.43}, {"transition": "(-1/-2)", "above_valence_band_eV": {"HSE06": 0.99, "r2SCAN": 0.79, "r2SCAN_in_the_large_cell": 0.75}, "below_conduction_band_in_HSE06_eV": 0.16}]}}, "states": [{"method": "HSE06, with r²SCAN's change to the finer mesh in its energy", "charge": 1, "stable_for_fermi_levels_eV": [0.0, 0.19], "net_spin_μB": 0, "structure": "One N lies 0.57 Å from a 4-fold site of Si, with 3 Si at 1.83 Å. A 4-fold site of Si is empty, 2.93 Å from the N.", "energy_eV": {"HSE06": 892.158}, "of_which_Kumagai_Oba_correction_eV": 0.005, "nearest_atoms": ["N 0.84 0.84 -0.84", "Si -0.48 1.74 -1.74", "Si 1.74 -0.48 -1.74", "Si 1.74 1.74 0.48", "Si 0.36 -2.21 2.21", "Si -2.21 0.37 2.21", "Si -2.21 -2.21 -0.37"]}, {"method": "HSE06, with r²SCAN's change to the finer mesh in its energy", "charge": 0, "stable_for_fermi_levels_eV": [0.19, 0.79], "net_spin_μB": 1, "structure": "One N lies 0.57 Å from a 4-fold site of Si, with 3 Si at 1.83 Å. A 4-fold site of Si is empty, 2.93 Å from the N. Its largest moments, in μB, are 0.54 on Si.", "energy_eV": {"HSE06": 892.349}, "of_which_Kumagai_Oba_correction_eV": 0, "nearest_atoms": ["N 0.84 0.84 -0.85", "Si 1.73 -0.48 -1.74", "Si -0.48 1.73 -1.74", "Si 1.73 1.73 0.49", "Si 0.16 -1.92 2.22", "Si -1.92 0.16 2.22", "Si -2.26 -2.26 -0.50"]}, {"method": "HSE06, with r²SCAN's change to the finer mesh in its energy", "charge": -1, "stable_for_fermi_levels_eV": [0.79, 1.14], "net_spin_μB": 0, "structure": "One N lies 0.57 Å from a 4-fold site of Si, with 3 Si at 1.83 Å. A 4-fold site of Si is empty, 2.93 Å from the N.", "energy_eV": {"HSE06": 893.135}, "of_which_Kumagai_Oba_correction_eV": 0.176, "nearest_atoms": ["N 0.85 -0.85 0.85", "Si -1.97 0.08 -1.87", "Si 1.74 0.48 1.73", "Si 1.74 -1.72 -0.49", "Si -0.50 -1.73 1.73", "Si -2.29 1.91 0.22", "Si 0.27 1.96 -2.24"], "next_state_found": {"method": "HSE06, with r²SCAN's change to the finer mesh in its energy", "higher_by_eV": {"HSE06": 0.01}, "net_spin_μB": 2, "structure": "One N lies 0.57 Å from a 4-fold site of Si, with 3 Si at 1.83 Å. A 4-fold site of Si is empty, 2.92 Å from the N. Its largest moments, in μB, are 0.39 on Si, 0.38 on Si and 0.38 on Si."}}, {"method": "HSE06, with r²SCAN's change to the finer mesh in its energy", "charge": -2, "stable_for_fermi_levels_eV": null, "net_spin_μB": 1, "structure": "One N lies 0.57 Å from a 4-fold site of Si, with 3 Si at 1.83 Å. A 4-fold site of Si is empty, 2.92 Å from the N. Its largest moments, in μB, are 0.24 on Si and 0.24 on Si.", "energy_eV": {"HSE06": 894.406}, "of_which_Kumagai_Oba_correction_eV": 0.542}, {"method": "HSE06, with r²SCAN's change to the finer mesh in its energy", "charge": -3, "stable_for_fermi_levels_eV": null, "net_spin_μB": 0, "structure": "One N lies 0.56 Å from a 4-fold site of Si, with 3 Si at 1.83 Å. A 4-fold site of Si is empty, 2.92 Å from the N.", "energy_eV": {"HSE06": 895.996}, "of_which_Kumagai_Oba_correction_eV": 1.088}], "search": {"charges_tried": [-3, -2, -1, 0, 1, 2, 3], "r2SCAN_relaxations_in_the_small_cell": 393, "r2SCAN_relaxations_in_the_main_cell": 70, "HSE06_relaxations": 13}, "host_crystal": {"lattice": "relaxed in r²SCAN", "primitive_cell_Å": ["0.0000 2.7221 -2.7221", "-2.7221 -2.7221 0.0000", "0.0000 2.7221 2.7221"], "atoms_Å": ["Si -2.0415 0.6805 -2.0416", "Si -0.6805 2.0416 2.0416"], "static_permittivity_in_r2SCAN_xx_yy_zz": [11.7, 11.7, 11.7], "supercells": {"small": {"atoms": 64, "nearest_image_Å": 10.9}, "main": {"atoms": 216, "nearest_image_Å": 16.3, "matrix": [[-3, -6, -3], [-3, 0, 3], [-3, 0, -3]], "k_point": [0.23, -0.23, -0.25]}, "large": {"atoms": 512, "nearest_image_Å": 21.8}}}, "notes_on_the_results": {"notes_with_values_in_HSE06_unless_they_name_another_method": ["N_Si–v_Si(-1) has another spin within 0.1 eV, so its spin is undecided.", "v_Si(0) has another spin within 0.1 eV, so its spin is undecided.", "v_Si(-1) has another spin within 0.1 eV, so its spin is undecided.", "v_Si(-2) has more of the host's atoms off their sites than at 0, so its further carriers may be held by the rearranged host as much as by the defect."]}, "run_times": ["search of many r²SCAN relaxations, four at a time, in the small cell, 12 runs (63 to 64 atoms): 639 to 959 s each on 16 vCPUs (AMD EPYC).", "r²SCAN relaxation, in the main cell, 74 runs: 70 to 498 s each on 8 vCPUs (AMD EPYC).", "HSE06 band edges, in the primitive cell (2 atoms): 7 s on 32 vCPUs (AMD EPYC).", "r²SCAN band edges, in the primitive cell, 2 runs (2 atoms): 6 to 14 s each on 32 vCPUs (AMD EPYC).", "HSE06 relaxation, in the main cell, 14 runs: 7 to 27 s each on one H100.", "r²SCAN single point, in the main cell on 2×2×2 k-points, 20 runs: 87 to 320 s each on 16 vCPUs (AMD EPYC).", "r²SCAN single point, in the main cell, 8 runs: 61 to 169 s each on 8 vCPUs (AMD EPYC).", "r²SCAN relaxation, in the large cell: 113 s on 32 vCPUs (AMD EPYC).", "r²SCAN relaxation, in the large cell, 4 runs: 9 to 17 s each on one H100."]}